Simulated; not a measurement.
{"film": "amorphous In–Zn oxide (In:Zn = 2:1)", "defect": "one added H", "method": "Plane-wave PAW DFT in VASP 6.6.1, with the potentials In_d, Ga_d_GW, Zn, O and H, at 450 eV, in a periodic amorphous cell of about 72 metal atoms, made self-consistent at the one k-point (¼, ¼, ¼). Each run begins with a rough one in PBEsol, which in a charged cell gives a BRMIX warning, as it starts from neutral atoms. Every run is a single point at a structure that r²SCAN relaxed in our DFT code, in a cell that a learned potential had quenched. A defect's structure is a minimum from a search about one site. It needn't be the lowest there, nor its charge the stable one. The cell has one defect for about 100 O, and a uniform background cancels any charge. Its O are matched to the perfect film's by the least movement, which also names any vacant site, and a distance from the defect is from the nearest of that site and its H. r²SCAN and LAK are meta-GGAs, and HSE06 is a screened hybrid. A quadrupole coupling, as NMR sees it, is C_Q = eQV_zz/h, where V_zz is the largest principal value in size of the electric field gradient at the nucleus, with the atoms at rest and no spin. η is that tensor's asymmetry, from 0 to 1, and near 1 the sign of C_Q means little. Q is 2.85783 for ²H, −25.58 for ¹⁷O, 772 for ¹¹⁵In, 107 for ⁷¹Ga and 122 for ⁶⁷Zn, in mb (Pyykkö, Mol. Phys. 116, 1328, 2018), the last good to 8%. The cores are frozen, so their polarisation is left out. The atoms described are any H, any hydroxyl's O, the nearest metal to any H on metal and, where electrons are trapped, the nearby metal or pair of metals whose spheres gain most s electrons in r²SCAN. Beside an H, those must also match the metals that hold the electrons in our DFT code. If that leaves no O or no metal, the most changed one is added, which is that within 4 Å whose 1s level the defect moves most, up or down. In, Ga and Zn count as bonded to O within 2.65, 2.35 and 2.5 Å, and to H within 2.45, 2.2 and 2.25, and H to O within 1.3.", "film's_making": "The film is modelled by 8 cubic, periodic and stoichiometric cells of 168 atoms, with no surface and no hydrogen of their own. A learned potential cooled each from a melt, at 30 K/ps from 1,900 to 700 K, at no pressure. Most compositions were cooled more slowly, but those like this one then tend to crystallise. r²SCAN relaxed the cells to zero pressure, though a cube keeps a shear stress of about 1 GPa, and aged them: it put a vacancy (neutral, and +2) or a proton at each O, or a hydride beside each metal atom, relaxed, undid that and relaxed again, and kept any form that was over 0.04 eV lower with no O–O or metal–metal bond. A wider search can still find lower ones. A sputtered or ALD film isn't made so, and its structure may differ.", "known_errors": "Against PySCF's r²SCAN with all electrons in 11 small molecules, the gradients at In, Ga and Zn were on average 10 to 12% too small with the usual potentials, and 2 to 4% with semicore ones, which free the next s and p shells. With either they were about 4% too small at O, and 3% too large at H. In four cells of amorphous InGaZnO₄, semicore potentials raised In's by 10%, Ga's by 9% and Zn's by 4%. No value here is corrected for that. In five defects' cells with the usual potentials, a cutoff of 600 eV or four k-points moved an element's in r²SCAN by under 1% on average. No larger cell was tried, and no second code has repeated a film.", "lab_check": "Against seven measured couplings of Zn, Ga and O in crystalline oxides and hydroxides, r²SCAN's median miss was 20%, which misses our bar of 15%, LAK's 20% and HSE06's 18%. r²SCAN's were 20 to 26% too small at three Ga, 43% at the one Zn, and up to 17% too large at three O. With semicore potentials, which we tried afterwards, its median miss was 18%. We found none at In or H, or in a film.", "series": "Quadrupole couplings: added H atoms in amorphous In–Zn oxide (In:Zn = 2:1)", "cell": {"name": "cell 4, site 160", "atoms_with_no_defect": "In48 Zn24 O96", "side_Å": 13.02, "film's_density_g/cm³": 6.48}, "charge": "+1", "hydrogen_is": "a hydroxyl", "atoms_within_4_Å_of_the_defect_or_described_below,_by_their_numbers_in_this_cell,_xyz_in_Å": "H 168: 0.00 0.00 0.00; O 94: -0.59 0.35 0.70; O 165: 1.20 -0.81 -1.23; Zn 51: 2.38 -0.36 0.27; Zn 67: -0.90 2.27 0.49; In 36: -2.46 -0.74 0.45; Zn 60: -0.55 -1.42 -2.13; Zn 68: 1.22 0.55 -2.66; O 81: -1.78 -2.24 -0.95; O 76: -0.80 0.32 -2.99; O 110: 2.89 1.49 0.13; O 124: -3.14 0.60 -1.00; O 160: 2.36 -0.06 2.42; Zn 49: -2.06 1.65 -2.17; O 132: -1.05 3.11 -1.31; O 73: -1.91 -2.29 1.95; O 119: 0.45 3.18 1.62; O 102: 2.84 -2.28 0.63; In 47: 0.55 0.23 3.68; In 21: 2.00 -2.92 -1.28; O 117: 1.71 2.42 -2.56; In 38: 2.47 2.30 2.02; O 75: -1.17 1.47 3.48", "nuclei": [{"nucleus": "²H of atom 168", "is": "a hydroxyl's H", "neighbours_(and_how_many_O_each_metal_has)": "nearest O at 0.979 and 1.90 Å; its O has Zn at 1.96 Å (4 O), In at 2.18 Å (6 O)", "C_Q_MHz": {"r²SCAN": 0.251, "LAK": 0.251, "HSE06": 0.252}, "η": {"r²SCAN": 0.04, "LAK": 0.04, "HSE06": 0.04}}, {"nucleus": "¹⁷O of atom 94", "is": "a hydroxyl's O", "neighbours_(and_how_many_O_each_metal_has)": "Zn at 1.96 Å (4 O), In at 2.18 Å (6 O); H at 0.979 Å", "from_the_defect_Å": 0.98, "in_the_perfect_film": "Zn at 1.98 Å (4 O), In at 2.20 Å (6 O), In at 2.26 Å (5 O), Zn at 2.27 Å (5 O)", "moved_from_there_Å": 0.42, "in_the_perfect_film_in_r²SCAN": {"C_Q_MHz": -2.6, "η": 0.97}, "C_Q_MHz": {"r²SCAN": -5.59, "LAK": -5.82, "HSE06": -5.68}, "η": {"r²SCAN": 0.66, "LAK": 0.58, "HSE06": 0.68}}, {"nucleus": "⁶⁷Zn of atom 51", "is": "the most changed metal within 4 Å", "neighbours": "O at 1.92, 1.96, 2.00, 2.17 and 2.43 Å; nearest metal Zn at 2.92 Å", "from_the_defect_Å": 2.42, "in_the_perfect_film": "O at 1.92, 2.01, 2.08, 2.21 and 2.27 Å; nearest metal In at 3.12 Å", "moved_from_there_Å": 0.62, "in_the_perfect_film_in_r²SCAN": {"C_Q_MHz": -24.9, "η": 0.65}, "C_Q_MHz": {"r²SCAN": 33.2, "LAK": 34.0, "HSE06": 33.5}, "η": {"r²SCAN": 0.51, "LAK": 0.51, "HSE06": 0.52}}], "other_atoms_within_4_Å": {"columns": "the atom (and its neighbours), its distance from the defect in Å, C_Q in MHz in the perfect film in r²SCAN, the same here in r²SCAN, LAK and HSE06, and η here in r²SCAN", "rows": ["O 165 (InZn3) 1.90 -2.39 2.17 2.01 2.27 0.82", "Zn 67 (4 O) 2.49 18.3 15.4 15.5 15.4 0.52", "In 36 (6 O) 2.61 172 123 126 130 0.91", "Zn 60 (4 O) 2.62 21.4 25.3 25.8 25.8 0.34", "Zn 68 (4 O) 2.98 18.1 18.0 18.4 -18.6 1.00", "O 81 (In2Zn2) 3.02 -2.03 -2.02 -2.02 -2.03 0.49", "O 76 (InZn3) 3.11 2.18 2.05 1.93 2.14 0.71", "O 110 (In3Zn) 3.25 1.28 1.58 1.50 1.67 0.35", "O 124 (In2Zn) 3.35 5.28 4.59 4.29 4.87 0.16", "O 160 (In4Zn) 3.38 1.82 -1.05 -1.00 -1.14 0.91", "Zn 49 (4 O) 3.42 -8.3 -10.6 -10.7 -10.9 0.59", "O 132 (InZn3) 3.53 -1.87 1.85 1.74 1.96 0.80", "O 73 (In4) 3.56 4.35 4.72 4.34 5.05 0.41", "O 119 (In3Zn) 3.59 1.20 1.39 1.35 1.37 0.94", "O 102 (In2Zn2) 3.70 3.42 -2.80 -2.54 -3.07 0.55", "In 47 (5 O) 3.73 -278 294 290 309 0.79", "In 21 (6 O) 3.76 -71 55 54 57 0.66", "O 117 (In3Zn) 3.91 -2.66 -2.51 -2.40 -2.53 0.16", "In 38 (6 O) 3.94 -226 -232 -230 -243 0.31", "O 75 (In4) 3.96 -2.56 -2.83 -2.65 -2.99 0.49"]}, "run_times": ["r²SCAN ground state, with core levels and field gradients, in VASP, 2 runs (168 to 169 atoms): 690 to 707 s each on 16 vCPUs (AMD EPYC).", "LAK ground state, with core levels and field gradients, in VASP (169 atoms): 796 s on 16 vCPUs (AMD EPYC).", "HSE06 ground state, with core levels and field gradients, in VASP (169 atoms): 2,667 s on 16 vCPUs (AMD EPYC)."]}